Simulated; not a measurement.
{"material": "amorphous Si₉₅H₅ at 2.196 g/cm³", "family": "covalent amorphous films", "design": {"base": "Si", "second": "H", "second_percent": 5, "third": null, "third_percent": 0, "fourth": null, "fourth_percent": 0, "packing": 95}, "nominal_atomic_percent": {"H": 5.0, "Si": 95.0}, "method": "One cell of this glass, which learned potentials quenched from the melt and DFT then relaxed. One cell's values scatter about the glass's. Springs hindered gas molecules from forming while it was hot, and where there is Si they also hinder any O from bonding to C or H. The density is an input. So fast a quench leaves far more dangling bonds than a real film has, and the composition may really crystallise or unmix. VASP then calculated the cells in r²SCAN+rVV10 at one k-point, without spin. A cell counts as relaxed if no force is over 0.15 eV/Å. A learned potential proposes how the ions follow a strain or a field, and directions in which it slides are pinned. That can leave one cell's modulus a fifth too high. The moduli are Voigt's averages, an upper bound. Neighbours are counted within 0.4 Å of the sum of their covalent radii but not across four-membered rings, and their means are over the atoms other than hydrogen. The mean bond length averages each kind of bond's median, and leaves out bonds to hydrogen. The formation energy is from the elements' crystals and molecules, whose runs had their own cutoff and k-meshes, with no correction. The electrons' responses are plain r²SCAN's. The spectrum is of independent electrons on a finer mesh, with the empty bands raised by HSE06's shift. The index is at 633 nm, from ε∞ in a finite field, with that spectrum's dispersion. A defect's absorption can pull a cell's index below √ε∞.", "check_against_measurements": {"summary": "Against measurements on deposited films, at their measured densities, this method's mean error, and its root-mean-square error in a change, were: Young's modulus 15% high and 31% (9 cases, and 4 with no value); index 31% high and 76% (10 cases, and 7 with no value); dielectric constant κ 4% low and 23% (13 cases, and 1 with no value). Over amorphous materials of all sorts, they were 1% high and 2% for 50 bond lengths, and 1% high and 13% for 53 coordination numbers. The index did no better than predicting no change. No formation energy or thermal conductivity was compared.", "properties": {"Young's modulus": {"bar": "missed, with an error in a change of 31%, against a bar of 22% and 143% for predicting no change", "least_change_taken_as_resolved": "37%"}, "dielectric constant κ": {"bar": "missed, with an error in a change of 23%, against a bar of 15% and 40% for predicting no change", "least_change_taken_as_resolved": "27%"}, "mean bond length": {"bar": "missed, with an error in a change of 2.7% among films, against a bar of 2% and 22% for predicting no change", "least_change_taken_as_resolved": "4%"}, "mean coordination number": {"bar": "missed, with an error in a change of 13% (15% among films), against a bar of 10% and 69% for predicting no change", "least_change_taken_as_resolved": "17%"}}, "failed": {"refractive index": "an error in a change of 76%, against a bar of 3.5% and 18% for predicting no change"}}, "atoms_in_the_cell": {"H": 6, "Si": 99}, "density_g_per_cm3": 2.196, "youngs_modulus_gpa": 107.821, "mean_coordination": 4.0, "mean_bond_length_angstrom": 2.372, "formation_energy_ev_per_atom": 0.273, "pressure_gpa": -1.261, "bulk_modulus_gpa": 64.4, "shear_modulus_gpa": 44.154, "electronic_dielectric_constant": 13.504, "hse06_gap_between_levels_at_gamma_ev": 1.113, "failures": [], "structure_from_the_learned_potential": {"cubic_cell_side_angstrom": 12.82, "positions_angstrom": {"H": [[8.753, 9.798, 2.1], [8.047, 11.889, 9.11], [10.628, 11.4, 0.193], [10.453, 9.58, 12.296], [9.173, 0.272, 7.804], [8.639, 8.005, 5.655]], "Si": [[6.134, 11.475, 2.774], [2.825, 1.393, 11.557], [7.919, 9.189, 5.084], [3.719, 0.37, 5.484], [6.418, 8.26, 3.506], [7.859, 8.812, 10.155], [3.976, 2.265, 4.115], [4.025, 10.341, 12.314], [0.834, 0.134, 3.005], [10.881, 2.484, 6.216], [1.674, 10.624, 12.485], [1.674, 7.651, 1.804], [12.303, 4.989, 11.559], [5.555, 3.861, 11.067], [3.934, 4.493, 9.507], [0.029, 7.409, 7.975], [8.988, 5.968, 2.324], [10.413, 6.51, 11.485], [4.844, 8.155, 12.018], [1.08, 12.375, 9.251], [4.234, 0.859, 7.724], [4.38, 9.233, 4.315], [8.178, 0.672, 0.153], [2.246, 6.119, 9.322], [8.675, 5.066, 8.688], [7.189, 8.483, 12.524], [9.484, 3.622, 2.321], [10.57, 0.801, 7.825], [2.034, 2.161, 2.762], [6.502, 0.127, 11.217], [9.73, 10.701, 4.828], [0.59, 7.098, 5.754], [6.723, 5.837, 7.455], [2.022, 5.717, 3.03], [12.601, 3.18, 0.179], [1.688, 8.476, 9.196], [1.227, 3.959, 6.022], [4.269, 11.749, 1.374], [7.768, 5.011, 5.546], [9.947, 4.668, 6.615], [5.649, 8.013, 7.559], [12.003, 11.68, 7.864], [10.65, 7.967, 7.515], [10.217, 10.269, 7.263], [9.446, 0.02, 3.707], [3.157, 6.744, 0.127], [5.247, 11.298, 5.045], [3.444, 11.694, 8.736], [12.145, 8.089, 1.719], [7.453, 0.504, 2.407], [11.708, 3.042, 2.347], [9.425, 7.148, 9.43], [2.736, 6.22, 5.217], [0.784, 10.884, 6.319], [2.028, 11.257, 1.917], [0.667, 3.907, 3.677], [11.388, 0.651, 2.459], [5.845, 4.414, 2.077], [1.357, 6.461, 11.466], [9.332, 2.183, 4.498], [6.204, 2.145, 7.598], [0.512, 5.119, 8.01], [0.998, 12.682, 11.515], [0.697, 8.764, 11.349], [3.557, 4.83, 1.442], [11.399, 8.429, 12.318], [5.546, 8.729, 9.794], [11.289, 9.411, 3.528], [2.147, 2.956, 0.55], [2.571, 9.859, 7.501], [0.469, 9.226, 4.718], [8.588, 2.997, 0.028], [10.472, 0.053, 0.356], [10.703, 7.123, 3.397], [2.302, 9.365, 3.226], [11.132, 6.468, 5.648], [12.444, 3.656, 9.572], [11.881, 1.227, 11.778], [8.201, 10.541, 8.496], [6.992, 5.982, 3.515], [3.549, 4.049, 5.734], [3.112, 2.291, 9.331], [7.273, 2.714, 5.451], [7.293, 9.611, 1.808], [4.645, 2.902, 0.163], [0.942, 1.857, 8.713], [0.376, 1.887, 6.431], [6.185, 2.386, 3.341], [6.597, 10.082, 6.769], [5.084, 11.063, 10.35], [5.061, 4.211, 7.524], [6.957, 4.659, 12.794], [8.851, 3.22, 10.377], [1.384, 0.051, 5.288], [4.738, 0.623, 12.674], [3.737, 8.137, 6.243], [10.788, 2.049, 9.805], [8.467, 6.475, 0.071], [6.827, 2.134, 9.925]]}}, "structure_relaxed_by_dft": {"cubic_cell_side_angstrom": 12.82, "positions_angstrom": {"H": [[8.774, 9.79, 2.091], [8.087, 11.905, 9.124], [10.806, 11.421, 0.235], [10.369, 9.559, 12.177], [9.149, 0.311, 7.823], [8.629, 8.004, 5.63]], "Si": [[6.157, 11.468, 2.752], [3.114, 0.842, 11.062], [7.911, 9.208, 5.088], [3.73, 0.33, 5.416], [6.402, 8.276, 3.507], [7.862, 8.823, 10.166], [3.993, 2.277, 4.138], [4.027, 10.299, 12.278], [0.85, 0.195, 3.01], [10.881, 2.497, 6.204], [1.679, 10.617, 12.495], [1.623, 7.734, 1.83], [12.319, 5.0, 11.577], [5.471, 3.757, 11.097], [3.934, 4.447, 9.47], [12.791, 7.41, 8.052], [8.985, 5.982, 2.301], [10.401, 6.482, 11.486], [4.842, 8.115, 12.004], [1.016, 12.337, 9.26], [4.274, 0.83, 7.606], [4.361, 9.228, 4.323], [8.253, 0.63, 0.13], [2.259, 6.095, 9.373], [8.663, 5.047, 8.695], [7.178, 8.462, 12.52], [9.504, 3.631, 2.307], [10.556, 0.822, 7.816], [2.03, 2.242, 2.866], [6.573, 0.09, 11.218], [9.711, 10.73, 4.836], [0.579, 7.107, 5.854], [6.733, 5.837, 7.451], [2.023, 5.868, 3.145], [12.705, 3.226, 0.219], [1.694, 8.45, 9.205], [1.234, 3.929, 6.062], [4.273, 11.649, 1.364], [7.778, 5.03, 5.539], [9.947, 4.668, 6.616], [5.654, 8.0, 7.576], [11.977, 11.682, 7.878], [10.602, 7.949, 7.522], [10.208, 10.266, 7.265], [9.441, 0.041, 3.693], [3.126, 6.81, 0.208], [5.265, 11.283, 5.012], [3.471, 11.753, 8.774], [12.1, 8.186, 1.711], [7.46, 0.509, 2.368], [11.743, 3.091, 2.372], [9.406, 7.14, 9.439], [2.733, 6.29, 5.319], [0.772, 10.871, 6.355], [2.015, 11.296, 1.922], [0.669, 4.012, 3.742], [11.404, 0.701, 2.494], [5.824, 4.458, 2.119], [1.368, 6.474, 11.51], [9.322, 2.207, 4.478], [6.226, 2.144, 7.567], [0.53, 5.141, 8.027], [1.046, 12.673, 11.52], [0.687, 8.763, 11.361], [3.556, 5.019, 1.647], [11.357, 8.444, 12.282], [5.554, 8.699, 9.792], [11.257, 9.412, 3.57], [2.211, 3.276, 0.822], [2.592, 9.888, 7.549], [0.466, 9.2, 4.767], [8.575, 2.984, 0.01], [10.572, 0.069, 0.379], [10.7, 7.135, 3.395], [2.273, 9.419, 3.264], [11.136, 6.466, 5.652], [12.482, 3.661, 9.577], [11.976, 1.267, 11.807], [8.199, 10.552, 8.51], [6.996, 5.999, 3.505], [3.548, 4.084, 5.731], [3.141, 2.22, 9.126], [7.264, 2.741, 5.421], [7.313, 9.594, 1.799], [3.977, 2.573, 12.423], [0.921, 1.807, 8.71], [0.365, 1.872, 6.428], [6.176, 2.394, 3.296], [6.591, 10.094, 6.784], [5.111, 11.048, 10.347], [5.073, 4.217, 7.495], [6.879, 4.584, 12.817], [8.86, 3.192, 10.369], [1.382, 0.023, 5.29], [4.822, 0.515, 12.698], [3.741, 8.179, 6.278], [10.827, 2.062, 9.825], [8.414, 6.414, 0.038], [6.818, 2.111, 9.928]]}}, "run_times": ["melt and quenches on learned NEPs in LAMMPS, and an anneal on PET-MAD-S 1.6, 6 runs (101 to 106 atoms): 4,521 to 5,308 s each on 4 vCPUs (AMD EPYC).", "r²SCAN+rVV10 relaxation in VASP, 6 runs (101 to 106 atoms): 311 to 641 s each on 16 vCPUs (AMD EPYC, Intel Xeon).", "r²SCAN response to a field in VASP, with no result, 3 runs: 37 to 63 s each on 16 vCPUs (AMD EPYC, Intel Xeon).", "r²SCAN+rVV10 elastic constants in VASP, 6 runs (101 to 106 atoms): 507 to 1,060 s each on 16 vCPUs (AMD EPYC, Intel Xeon).", "HSE06 levels in VASP, 4 runs (101 to 106 atoms): 92 to 145 s each on 16 vCPUs (AMD EPYC).", "r²SCAN optical spectrum in VASP, 4 runs (101 to 106 atoms): 282 to 876 s each on 16 vCPUs (AMD EPYC, Intel Xeon).", "r²SCAN response to a field in VASP (105 atoms): 1,238 s on 16 vCPUs (AMD EPYC).", "r²SCAN+rVV10 force constants in VASP (105 atoms): 332 s on 16 vCPUs (AMD EPYC)."]}